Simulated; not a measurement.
{"fragment": "Si(CH3)2(N(CH3)2)", "formula": "SiC4H12N", "face": "W(110)", "about": "Part of a network of reactions for the thermal atomic layer deposition of W on itself. The slab was cut from the crystal at rev-vdW-DF2's lattice (a = 3.172 Å), and is 6.7 Å thick, with its lowest 50% of atoms held. In rev-vdW-DF2's tests of this slab with Cl, CO and an adatom, a finer k-mesh than the energies' moved an energy of adsorption by up to 0.04 eV (2.1%), a wider cell (where the site was the same) by 0.010 eV (0.5%), and more held layers by 0.02 eV (0.8%), where the percentages are of those energies' mean size.", "method": "Plane-wave PAW DFT. rev-vdW-DF2 made the structures and vibrations, from starts that learned potentials proposed, and r²SCAN+rVV10, optB88-vdW and RPBE are single points on those structures. optB88-vdW is close kin to rev-vdW-DF2, so their agreement shows little, and RPBE has no dispersion, so it binds large fragments too weakly. A star marks what is adsorbed. Each fragment is alone in its cell on a clean face, where a film that grows is crowded and rough. Energies are electronic, with no zero-point energy unless they say so. The slab is W64, with its lowest 32 atoms held, in a cell of 1.14 nm² by 25 Å, with a dipole correction. Its k-mesh is 3×3 for structures and 3×3 for energies, which are extrapolated from a Gaussian smearing of 0.2 eV. Each energy had a search for lower electronic states. rev-vdW-DF2's also tested for a magnet, and the other methods have spin only where it found one. Free molecules and solids were relaxed in rev-vdW-DF2 too, in cells and meshes of their own, and each method has one cutoff for them and the slab. Atoms count as bonded within 1.22 times the sum of their covalent radii plus 0.1 Å, and hollows of different stacking aren't told apart. Wavenumbers are with the slab held still, so by the reduced mass the stretch of a bond to one of its atoms is too low, by up to about half where that atom is much the lighter.", "search": "The learned potential PET-MAD relaxed 112 starts, which were made by docking it at random sites. It then tried 96 changes to the lowest. Another learned potential relaxed 144 more starts. DFT relaxed 5 of the proposed structures.", "known_errors": ["Against 9 binding energies of H, O and small molecules on Ru, Rh and Ir, derived from measurements, the mean absolute error was 0.33 eV (29% of the mean size) in rev-vdW-DF2, 0.49 (43%) in r²SCAN+rVV10, 0.33 (29%) in optB88-vdW and 0.29 (25%) in RPBE. In rev-vdW-DF2, all of them were too strong. RPBE's error is mostly that of NH₃ and two alkanes, which it binds too weakly or not at all. In rev-vdW-DF2, 7 differences between them of over 0.2 eV (0.61 on average) were 25% off, and 100% had the right sign. So rev-vdW-DF2 missed our pass mark (0.2 eV and 25%, with differences under 50% off and 85% right in sign). Trends between faces are barely tested. No measured case had a halogen, a precursor or a large ligand, or was on Mo or a compound.", "A random 75 early fragments were searched again, about three times as hard and from another seed. In rev-vdW-DF2 that found a state over 0.1 eV lower (3% of a mean formation energy) in 6 of them, by at most 0.8 eV. The larger ones among them had had about 50 to 65 starts on PET-MAD, where later ones have 112."], "formation_energy_eV": {"reaction": "4 CH4(g) + NH3(g) + SiH4(g) → Si(CH3)2(N(CH3)2)* + 5.5 H2(g)", "rev-vdW-DF2": -0.22, "r²SCAN+rVV10": -0.28, "optB88-vdW": -0.19, "RPBE": 2.05, "range": "2.33 eV, 340% of their mean size (0.09 eV without RPBE)", "signs": "differ, but only by RPBE's"}, "in_rev-vdW-DF2": {"bonded": "N to 1 W; Si to 3 W", "bonds_to_the_slab_Å": {"N5–W(s)": [2.28], "Si10–W(s)": [2.57, 2.81, 2.86]}, "own_bonds_Å": {"C1–N5": 1.48, "N5–C6": 1.48, "N5–Si10": 1.86, "Si10–C11": 1.9, "Si10–C15": 1.92}, "bader_charge_e": -0.29, "bader_charges_e": {"C1": 0.29, "N5": -1.36, "C6": 0.3, "Si10": 1.79, "C11": -0.67, "C15": -0.75}, "work_function_eV": {"clean": 5.02, "with_it": 3.97}, "d_band_centre_of_the_bonded_atoms_when_clean_eV": 0.0, "largest_move_of_a_slab_atom_Å": 0.15, "wavenumbers_cm-1": "62 77 92 125 178 199 200 216 227 246 255 289 317 329 364 370 462 539 623 647 699 728 766 811 893 1002 1070 1094 1128 1192 1216 1276 1309 1373 1388 1394 1401 1405 1412 1423 1428 1437 2619 2869 2891 2921 2942 2952 2955 2960 2976 3006 3021 3039", "poses_and_their_eV_above_it_on_the_structures_mesh": [["N to 1 W; Si to 3 W", 0.0], ["N to 1 W; Si to 3 W", 0.13]], "structure_Å": "C1 0.00 0.00 3.11; H2 -0.77 0.68 2.71; H3 -0.17 -0.12 4.20; H4 0.99 0.46 2.94; N5 -0.06 -1.31 2.42; C6 0.94 -2.19 3.07; H7 0.73 -2.29 4.15; H8 1.95 -1.77 2.94; H9 0.94 -3.19 2.61; Si10 -1.79 -1.98 2.24; C11 -2.83 -1.15 3.60; H12 -2.39 -1.34 4.59; H13 -3.84 -1.59 3.56; H14 -2.93 -0.06 3.45; C15 -1.78 -3.80 2.82; H16 -1.64 -4.66 2.11; H17 -0.97 -3.95 3.55; H18 -2.75 -3.99 3.30; W(s) -0.01 -1.18 0.15; W(s) -1.87 -3.79 0.09; W(s) -2.80 -1.18 0.01"}, "run_times": ["a search for a fragment's poses with the learned potential PET-MAD (82 atoms): 815 s on 16 vCPUs (Intel Xeon).", "relaxations with a learned potential, and not DFT (82 atoms): 22 s on one shared H100.", "rev-vdW-DF2 relaxation of a slab, 6 runs (64 to 82 atoms): 78 to 1,154 s each on 16 vCPUs (AMD EPYC, Intel Xeon).", "rev-vdW-DF2 single point on a slab, with a search for lower electronic states, 3 runs (64 to 82 atoms): 122 to 416 s each on 16 vCPUs (AMD EPYC, Intel Xeon).", "r²SCAN+rVV10 single point on a slab, with a search for lower electronic states, 2 runs (64 to 82 atoms): 151 to 185 s each on 16 vCPUs (AMD EPYC).", "optB88-vdW single point on a slab, with a search for lower electronic states, 2 runs (64 to 82 atoms): 45 to 68 s each on 16 vCPUs (AMD EPYC).", "RPBE single point on a slab, with a search for lower electronic states, 2 runs (64 to 82 atoms): 29 to 69 s each on 16 vCPUs (AMD EPYC, Intel Xeon).", "rev-vdW-DF2 force constants of an adsorbate by finite differences in the DFT code, 3 runs (82 atoms): 1,084 to 2,368 s each on 16 vCPUs (AMD EPYC, Intel Xeon)."]}